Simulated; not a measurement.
{"formula": "BaNiBiAs", "space_group": "P4/nmm", "property": "optical response and colour of a metal", "method": {"name": "r²SCAN+rVV10", "program": "dft", "known_error": "In our tests on 21 metals, its reflectance near 633 nm missed the measured one by 4 percentage points in the median, but by 19 to 28 in copper, TiN and AuAl₂, and in an earlier test by 38 in VN."}, "notes": ["The spectrum is that of independent particles, without local fields or spin–orbit coupling. The free electrons' damping isn't calculated, but taken as 0.1 eV. The transitions between bands are smeared by 0.1 eV, and their lifetimes, which would smooth peaks and dips, are left out.", "The lowest plasmon is taken as the first energy at which ε₁ rises through zero with an ε₂ under 2, or under 5 if that zero is sharp. The strongest peak of energy loss can lie far higher. Over 8 eV ε₁ often grazes zero, so the plasmon can be many eV wide, and another zero could have counted. Its energy hasn't been tested against measurement."], "structure": {"origin_choice": 2, "cell": {"a": 4.344, "c": 11.298}, "sites": [["Ba", "2c", 0.25, 0.25, 0.2321], ["Ni", "2a", 0.75, 0.25, 0], ["Bi", "2b", 0.75, 0.25, 0.5], ["As", "2c", 0.25, 0.25, 0.9093]], "relaxed_in": "r²SCAN+rVV10", "starting_structure": "a calculated one from the Alexandria database"}, "values": {"unscreened_plasma_energy_of_free_electrons_eV": 4.79, "least_unscreened_plasma_energy_over_polarisations_eV": 1.05, "polarisation_of_plasmon_and_onset": "across c", "lowest_plasmon_eV": 11.99, "interband_onset_eV": null, "reflectance_percent": {"450 nm": 40, "550 nm": 47, "633 nm": 58, "650 nm": 59}, "permittivity_at_633_nm": {"ε1": -4.6, "ε2": 6.3}, "interband_ε2": {"0.5 eV": 56, "0.75 eV": 11, "1 eV": 7.0, "1.25 eV": 7.7, "1.5 eV": 6.8, "2 eV": 5.5, "3 eV": 5.7, "5 eV": 6.7}, "plasmonic_quality_−ε1/ε2_at_633_nm": 0.73, "colour_CIELAB": {"L*": 76, "a*": 6, "b*": 9, "C*": 11}, "sunlight_absorbed_by_an_opaque_piece_percent": 41, "daylight_through_a_10_nm_film_percent": 49, "width_of_hyperbolic_range_eV": 1.52, "absorption_of_a_small_sphere_in_water_um2_per_um3": {"400 to 700 nm": 27, "700 to 1350 nm": 3.8}, "mean_interband_ε2_from_800_to_2500_nm": 12}, "ground_state": {"method": "r²SCAN+rVV10", "program": "dft", "energy_above_hull_meV_per_atom": 83, "magnetic_order": "none"}, "notes_on_the_results": {"notes": ["A reflectance is a flat surface's at normal incidence, and the colour is that of its mirror reflection in daylight. They and ε are means over polarisations. The film is free-standing, and the sunlight is AM1.5G. The sphere is far smaller than the wavelength, and a value for a range is a mean over photon energy.", "The crystal is so anisotropic that the film is calculated from the whole tensor of ε, and not from its mean. The film's value is the daylight that passes through flat grains which are much wider than the wavelength, averaged over all their orientations, for unpolarised light that falls face on. A single crystal 10 nm thick would pass 42 to 56%, depending on its orientation. A film whose grains are far smaller than its thickness would pass 50%, by Bruggeman's effective medium. We haven't tested either model of the grains against a measured film, and grains of a size between them can give a value outside both.", "The free electrons' plasma energy is 4.79 eV (5.8 across c and 1.0 along c). The plasmon is given for light polarised across c, where the crystal conducts best. That polarisation's ε₁ first rises through zero at 4.05 eV, but with an ε₂ of 4.7 that is too damped to count as a plasmon. With such a loss a zero counts only if its width is under a fifth of its energy, and this one's width is 3.58 eV. The lowest zero that is sharp, or has little loss, is the plasmon at 11.99 eV.", "Up to 8 eV, the mean ε₂ of the transitions between bands has a local peak of 7.7 at 4.6 eV. For light polarised across c, the ε₂ of the transitions between bands is already over 1 at 0.3 eV, the lowest energy that is looked at, so no onset is given. A clear window, in which it stays under 1 just above the plasmon, is looked for only where the plasmon lies under 5 eV.", "At 633 nm, by axis, ε is −10 + 6.7i across c and 7.0 + 5.4i along c. Depending on the polarisation, it reflects 74% across c and 27% along c, a contrast of 47 points.", "The absorption of a small sphere of it in water has no strong, clear peak between 0.5 and 5 eV, but rises to 66 μm² per μm³ by 5 eV. The sphere's plasmon needs ε₁ near −3.5 and a small ε₂.", "From 0.69 eV to 2.21 eV the crystal is hyperbolic: ε₁ is negative for one polarisation and positive for another, and in both larger in size than ε₂. The loss matters least at 0.96 eV, where ε is −54 + 13i across c and 8.6 + 2.8i along c. Its lower end is set by the positive ε₁, and just beyond it ε is 3.9 + 4.1i along c. Its upper end is set by the negative ε₁, and just beyond it ε is −5.5 + 5.6i across c."]}, "run_times": {"this_property": ["r²SCAN+rVV10 single point with independent-particle optics (8 atoms, 294 k-points, 147-point k-mesh for the optics, 139 bands, k·p interpolation between the k-points): 1.8 min on 4 vCPUs (AMD EPYC)."]}}